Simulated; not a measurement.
{"film": "amorphous ZrSiO₄", "guest": "Ga", "charge": "+3", "method": "Plane-wave PAW DFT in our DFT code, at Γ, in fixed periodic cells with one added atom of the guest. Many starts were proposed by a learned potential, and r²SCAN found every structure here, with a cutoff of 330 eV, coarse grids and a held total spin. Energies are single points at those structures, with a free spin and the program's search for lower electronic states, in r²SCAN, r²SCAN+rVV10 and PBEsol at 570 eV, and in HSE06 and DD-PBE0 at 510 eV. (The cutoffs are smooth, and the program's warnings quote their upper ends, 10% higher.) Another method may prefer another site, spin or path than r²SCAN's. DD-PBE0 is PBE0 with 1/ε∞ of exact exchange, here 0.3. A full shell with a wide gap was tested for a magnetic state only in r²SCAN. There is no spin–orbit coupling, and no thermal or zero-point term. A cell's highest filled and lowest empty Kohn–Sham levels are given where they lie at the guest, shifted for its images, which can put them outside the gap.", "cells": "The film is modelled by 6 periodic cells, with no surface, which were chosen from 8 for a low energy, a wide gap and few dangling bonds. First the learned potential PET-MAD-S 1.6 quenched them from the melt at a median rate of about 70 K/ps, with springs to keep hot anions from pairing. r²SCAN, in an earlier build of our DFT code, then aged each by keeping whichever of over 100 local disturbances lowered it, and r²SCAN+rVV10 relaxed it to zero stress. This record uses 2 of them.", "check_against_measurements": "This film and charge haven't been checked. In the method's main check, which it missed, singly charged ions' barriers in SiO₂ and As₂Se₃ were about a quarter too low. Six looser comparisons were from 56% too low to 31% too high, and four disputed or doubtful measurements were missed by factors of 2 to 9.", "known_errors": "Cells' barriers scatter by a median 21% of their mean. A missed chain leaves a barrier too high, and a missed site too low. Searched twice as hard from another seed, 11 barriers under 2.8 eV moved by a mean of 7% (37% at worst). Higher ones are usually too high: 11 moved by a mean of 12% (39% at worst), mostly downwards. The RPA, at r²SCAN's structures, differed from 113 full shells' barriers by a mean of 4%, and VASP's r²SCAN from 14 barriers by 1%. In cells four times as large, 9 barriers at charge +1 moved by a mean of 1.4%, and 3 other saddles weren't found again. Real films have rarer and deeper traps, and other defects, than a few small cells do.", "film_alone": {"atoms_in_a_cell": {"O": 72, "Si": 18, "Zr": 18}, "density_g_per_cm3": 3.84, "r²SCAN_permittivity_at_Γ_as_a_median_of_three_cells": {"static": 10.43, "optical": 3.29}, "gap_at_Γ_eV": {"r²SCAN": 4.34, "r²SCAN+rVV10": 4.32, "PBEsol": 3.81, "HSE06": 5.51, "DD-PBE0": 6.78}}, "definitions": "A cell's barrier is the highest top on the lowest chain of hops found that takes the guest from its lowest site to a site at least 10 Å away, and counts from the lowest site. The search, in r²SCAN, pulled the guest from the low sites in many directions, ran elastic bands between some of them, converged the saddles that mattered, and relaxed to both sides of each. The other methods were run only at the first site and r²SCAN's one or two highest tops, so they can miss their own highest. It's that atom's own barrier, with no field and no other defect. The charge is the whole cell's, and the barrier has no correction for its images. The film's strain energy is that of its atoms as they stand, with the guest taken away, over the untouched film. Its lasting change compares the last site with the first, each emptied and relaxed. Two of the film's atoms count as bonded up to 0.33 Å over their covalent radii's sum, unless both are Si, Ge, B or P and they share two or more N, O or C neighbours. A bond is listed as broken or made only if their distance also changes by over 0.5 Å, and a metal's contacts with metals, Si or Ge aren't listed.", "this_charge's_mean_energy_over_the_stablest_at_mid-gap_eV": {"r²SCAN": 0.0, "HSE06": 0.0}, "mean_barrier_eV": {"r²SCAN": 2.85, "r²SCAN+rVV10": 2.79, "PBEsol": 2.57, "HSE06": 2.96, "DD-PBE0": 2.99}, "methods_spread_percent_of_r²SCAN's": 15, "methods_agree_on_the_cells'_order": true, "rates": {"about": "log₁₀ of the rate a second of such a move, from each method's mean barrier, with an assumed prefactor of 10¹³ a second, no field, and the film and the charge unchanged. An error of 0.2 eV is 1.5 powers of ten at 400 °C.", "100 °C": {"r²SCAN": -25.5, "r²SCAN+rVV10": -24.7, "PBEsol": -21.7, "HSE06": -27.0, "DD-PBE0": -27.4, "r²SCAN's_slowest_and_fastest_cells": [-29.7, -21.2]}, "400 °C": {"r²SCAN": -8.3, "r²SCAN+rVV10": -7.9, "PBEsol": -6.2, "HSE06": -9.2, "DD-PBE0": -9.4, "r²SCAN's_slowest_and_fastest_cells": [-10.7, -6.0]}}, "by_cell": {"cell 1": {"search": "23 paths that a learned potential proposed, 647 pulls and 21 bands met 309 sites and 101 converged saddles, in 28,336 force calls, of which the last 4,678 gained little or nothing. It had gone on from a lower site that was found after it first ended.", "barrier_eV": {"r²SCAN": 3.16, "r²SCAN+rVV10": 3.14, "PBEsol": 2.98, "HSE06": 3.33, "DD-PBE0": 3.4}, "r²SCAN": {"lowest_site": {"film's_bonds_changed": {"broken": {"Zr–O": 10}, "made": {"Zr–O": 9, "Si–O": 1}}, "neighbours_Å": "O 1.78, O 1.83, O 1.89, O 1.99, O 2.17", "guest's_Bader_charge_e": 2.05, "cell's_moment_μB": 0, "film's_strain_energy_eV": 7.5, "atoms_within_3.6_Å_of_the_guest_xyz": "O -0.99 -0.37 1.44; O 0.19 -1.50 -1.02; O 1.73 -0.29 0.69; O 0.33 1.78 -0.84; O -1.81 0.59 -1.05; Si -0.81 1.48 -2.05; Si -0.88 -2.64 -1.26; Si 2.15 -1.61 1.62; O -0.14 0.49 -3.13; Si -1.45 0.00 2.88; O -2.00 -2.75 -0.13"}, "highest_top": {"distance_from_the_lowest_site_Å": 1.2, "film's_bonds_changed_since_then": {"broken": {"Zr–O": 5, "Si–O": 1}, "made": {"Zr–O": 6}}, "neighbours_Å": "O 1.74, O 1.89, O 2.02, O 2.06, O 2.38", "guest's_Bader_charge_e": 1.98, "cell's_moment_μB": 0, "film's_strain_energy_eV": 7.16, "atoms_within_3.6_Å_of_the_guest_xyz": "O -0.64 -1.26 1.02; O 0.79 0.94 -1.43; O -1.34 -0.19 -1.50; O 1.76 0.37 0.99; O 0.94 -1.78 -1.27; Si -0.31 0.53 -2.64; Zr 2.69 -0.47 -0.91; O 0.32 2.79 0.69; Si -1.22 -0.95 2.46; O -2.07 1.81 1.32; O -0.49 0.33 3.10; Si -2.98 -0.50 -1.58; Zr 2.21 2.71 -0.03; Si -0.01 -3.07 -1.70"}, "hops": [{"top_eV": 2.73, "neighbours_at_the_top_Å": "O 1.73, O 1.76, O 2.04, O 2.20, O 2.43", "next_site_eV": 2.44, "neighbours_there_Å": "O 1.72, O 1.80, O 1.89, O 2.23, O 2.25", "guest_moves_Å": 0.7, "film's_largest_move_Å": 2.6, "lesser_sites_passed": 2}, {"top_eV": 3.16, "neighbours_at_the_top_Å": "O 1.74, O 1.89, O 2.02, O 2.06, O 2.38", "next_site_eV": 1.45, "neighbours_there_Å": "O 1.86, O 1.90, O 1.93, O 1.99, O 2.07", "guest_moves_Å": 2.5, "film's_largest_move_Å": 1.6, "lesser_sites_passed": 2}, {"top_eV": 3.06, "neighbours_at_the_top_Å": "O 1.87, O 1.89, O 1.96, O 2.03, O 2.36", "next_site_eV": 1.73, "neighbours_there_Å": "O 1.77, O 1.90, O 1.90, O 2.03", "guest_moves_Å": 2.9, "film's_largest_move_Å": 1.7, "lesser_sites_passed": 3}, {"top_eV": 2.75, "neighbours_at_the_top_Å": "O 1.80, O 1.81, O 1.92", "next_site_eV": 1.9, "neighbours_there_Å": "O 1.85, O 1.86, O 1.87, O 1.94", "guest_moves_Å": 2.4, "film's_largest_move_Å": 1.3, "lesser_sites_passed": 1}, {"top_eV": 3.02, "neighbours_at_the_top_Å": "O 1.87, O 1.93, O 1.96, O 2.03, O 2.17, O 2.45", "next_site_eV": 0.64, "neighbours_there_Å": "O 1.85, O 1.89, O 1.97, O 1.98, O 2.10", "guest_moves_Å": 5.2, "film's_largest_move_Å": 0.8, "lesser_sites_passed": 3}, {"top_eV": 2.87, "neighbours_at_the_top_Å": "O 1.79, O 1.83, O 1.83", "next_site_eV": 2.62, "neighbours_there_Å": "O 1.84, O 1.88, O 2.01, O 2.02, O 2.16", "guest_moves_Å": 3.3, "film's_largest_move_Å": 1.2, "lesser_sites_passed": 2}], "film's_bonds_changed_at_the_end": {"broken": {"Zr–O": 10, "Si–O": 1}, "made": {"Zr–O": 13}}, "lasting_change_in_the_film_eV": -2.24}}, "cell 2": {"search": "8 paths that a learned potential proposed, 304 pulls and 7 bands met 147 sites and 47 converged saddles, in 10,979 force calls, of which the last 3,671 gained little or nothing.", "barrier_eV": {"r²SCAN": 2.53, "r²SCAN+rVV10": 2.44, "PBEsol": 2.15, "HSE06": 2.6, "DD-PBE0": 2.57}, "r²SCAN": {"lowest_site": {"film's_bonds_changed": {"broken": {"Zr–O": 5}, "made": {"Zr–O": 2}}, "neighbours_Å": "O 1.78, O 1.83, O 1.93, O 1.94", "guest's_Bader_charge_e": 2.03, "cell's_moment_μB": 0, "film's_strain_energy_eV": 7.05, "atoms_within_3.6_Å_of_the_guest_xyz": "O 1.34 -1.11 0.41; O 0.31 1.60 0.84; O -0.30 0.14 -1.90; O -1.46 -0.24 1.25; Si 0.66 1.21 -2.79; Zr -1.18 1.71 2.36; O 1.88 1.71 -1.95; Si 1.88 -2.35 1.27; O 0.77 0.49 3.15; Si -2.06 -1.53 2.10; Zr 2.00 1.93 2.04"}, "highest_top": {"distance_from_the_lowest_site_Å": 6.4, "film's_bonds_changed_since_then": {"broken": {"Zr–O": 3}, "made": {"Zr–O": 6}}, "neighbours_Å": "O 1.81, O 1.86, O 1.89, O 2.07", "guest's_Bader_charge_e": 1.98, "cell's_moment_μB": 0, "lowest_empty_level": {"over_the_film's_valence_edge_eV": 2.53, "share_on_the_guest": 0.43}, "film's_strain_energy_eV": 5.0, "atoms_within_3.6_Å_of_the_guest_xyz": "O 1.43 -1.09 0.25; O 0.91 0.75 -1.45; O -1.03 1.57 0.19; O -0.98 -0.17 1.82; O -1.66 0.49 -2.11; Si -1.52 1.44 1.85; Si -1.93 1.82 -1.26; O -0.27 -2.56 1.55; Si 1.19 -2.64 0.81; O -1.13 -1.91 -2.06; Zr 2.87 -0.37 -1.42; Si -0.62 -1.53 2.80; Zr -0.06 -0.43 -3.37; O 1.64 -1.58 -2.69"}, "hops": [{"top_eV": 1.36, "neighbours_at_the_top_Å": "O 1.73, O 1.84, O 1.85, O 1.97", "next_site_eV": 0.7, "neighbours_there_Å": "O 1.79, O 1.81, O 1.91, O 1.92", "guest_moves_Å": 2.0, "film's_largest_move_Å": 2.0}, {"top_eV": 1.21, "neighbours_at_the_top_Å": "O 1.76, O 1.77, O 1.82", "next_site_eV": 0.95, "neighbours_there_Å": "O 1.79, O 1.84, O 1.85, O 1.99", "guest_moves_Å": 1.4, "film's_largest_move_Å": 0.5}, {"top_eV": 2.42, "neighbours_at_the_top_Å": "O 1.81, O 1.87, O 1.98, O 2.11, O 2.45", "next_site_eV": 1.03, "neighbours_there_Å": "O 1.83, O 1.92, O 1.94, O 2.01, O 2.02", "guest_moves_Å": 3.1, "film's_largest_move_Å": 0.7}, {"top_eV": 2.53, "neighbours_at_the_top_Å": "O 1.81, O 1.86, O 1.89, O 2.07", "next_site_eV": 1.51, "neighbours_there_Å": "O 1.83, O 1.85, O 1.85, O 1.93", "guest_moves_Å": 2.1, "film's_largest_move_Å": 0.9}, {"top_eV": 2.53, "neighbours_at_the_top_Å": "O 1.82, O 1.83, O 1.98, O 2.06", "next_site_eV": 1.85, "neighbours_there_Å": "O 1.81, O 1.83, O 1.86, O 1.88", "guest_moves_Å": 1.5, "film's_largest_move_Å": 1.1}, {"top_eV": 2.48, "neighbours_at_the_top_Å": "O 1.82, O 1.84, O 1.86, O 2.12, O 2.38", "next_site_eV": 1.09, "neighbours_there_Å": "O 1.84, O 1.87, O 1.88, O 2.01, O 2.15", "guest_moves_Å": 3.3, "film's_largest_move_Å": 1.1, "lesser_sites_passed": 4}], "film's_bonds_changed_at_the_end": {"broken": {"Zr–O": 4}, "made": {"Zr–O": 5}}, "lasting_change_in_the_film_eV": -0.88}}}, "run_times": ["further relaxations at one charge, in r²SCAN at the searches' cutoff, in our DFT code, 2 runs (109 atoms): 87 to 97 s each on one H100.", "a stretch of the search for hops, in r²SCAN at the searches' cutoff, in our DFT code, 7 runs (109 atoms): 335 to 964 s each on one H100.", "searches for saddles and their ends with a learned potential, and not DFT, 6 runs (109 atoms): 522 to 702 s each on one shared H100.", "saddles from proposed paths, in r²SCAN, in our DFT code, with no result as it stopped with an error: 9 s on one H100.", "saddles from proposed paths, in r²SCAN at the searches' cutoff, in our DFT code (109 atoms): 1,975 s on 16 vCPUs (AMD EPYC 9755).", "bands that could complete a lower chain, in r²SCAN at the searches' cutoff, in our DFT code, 2 runs (109 atoms): 35 to 42 s each on one H100.", "relaxations of the film with the guest taken out, in r²SCAN at the searches' cutoff, in our DFT code, 3 runs (108 atoms): 195 to 379 s each on 4 vCPUs (AMD EPYC 9755).", "single points in r²SCAN, with the search for lower states, in our DFT code, 9 runs (108 to 109 atoms): 189 to 698 s each on 8 vCPUs (AMD EPYC 9755).", "saddles from proposed paths, in r²SCAN at the searches' cutoff, in our DFT code, 2 runs (109 atoms): 146 to 238 s each on one H100.", "single points in r²SCAN, then r²SCAN+rVV10, then PBEsol, with the search for lower states, in our DFT code, 6 runs (109 atoms): 122 to 222 s each on 8 vCPUs (AMD EPYC 9755).", "single points in HSE06, then DD-PBE0, with the search for lower states, in our DFT code, 6 runs (109 atoms): 15 to 28 s each on one H100."]}